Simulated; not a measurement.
{"formula": "Eu2ZnSi2O7", "space_group": "P-42_1m", "property": "electric field gradients and quadrupole couplings", "method": {"name": "r²SCAN", "program": "dft", "known_error": "In our tests on 74 crystals, none a known magnet or with a U, 83 quadrupole couplings lay typically 10% from the measured ones, but small ones can be far off, and in four salts with nearly degenerate d orbitals Fe's Mössbauer splittings were mostly 1.6 to 3 times too large."}, "notes": ["The gradients are for atoms at rest. Vzz is the tensor's principal value of largest size. A coupling is the size of eQVzz/h, for the isotope's tabulated quadrupole moment Q (Stone, IAEA, INDC(NDS)-0833, 2021). A site's number counts its element's sites in the structure's order.", "Spin–orbit coupling is left out, which can move the gradients at and beside Eu. In our tests it moved some heavy elements' by next to nothing, and Bi's in Bi₂Se₃ by over half.", "We haven't compared a gradient at Eu with measurement, so the known error doesn't cover it.", "The gradients are those of the magnetic state, whose order, uneven filling of the orbitals or slight distortion can give a site a gradient or an asymmetry that the structure's symmetry forbids. Where it makes a site's atoms differ, the largest is given. An NQR line leaves out the hyperfine field of that order, which would split it.", "The remaining notes are on the crystal's structure and ground state.", "r²SCAN can make the volume of a compound of divalent Eu 5% too small.", "r²SCAN can choose the wrong magnetic order in a metal."], "caution": "Some of these results are doubtful; see the notes after them.", "values": {"sites": {"Eu": {"Vzz_1e21_V_per_m2": -11.8, "asymmetry": 0.03, "isotope": "151Eu", "quadrupole_coupling_size_MHz": 258, "highest_NQR_line_MHz": 77.5}, "Zn": {"Vzz_1e21_V_per_m2": 3.67, "asymmetry": 0.0, "Vzz_axis": "along c", "isotope": "67Zn", "quadrupole_coupling_size_MHz": 10.8, "highest_NQR_line_MHz": 3.25}, "Si": {"Vzz_1e21_V_per_m2": 3.5, "asymmetry": 0.81}, "O1": {"Vzz_1e21_V_per_m2": 6.64, "asymmetry": 0.32, "isotope": "17O", "quadrupole_coupling_size_MHz": 4.11, "highest_NQR_line_MHz": 1.21}, "O2": {"Vzz_1e21_V_per_m2": 3.87, "asymmetry": 0.0, "isotope": "17O", "quadrupole_coupling_size_MHz": 2.39, "highest_NQR_line_MHz": 0.718}, "O3": {"Vzz_1e21_V_per_m2": 4.43, "asymmetry": 0.65, "isotope": "17O", "quadrupole_coupling_size_MHz": 2.74, "highest_NQR_line_MHz": 0.769}}}, "structure": {"cell": {"a": 7.986, "c": 5.159}, "sites": [["Eu", "4e", 0.1645, 0.6645, 0.4922], ["Zn", "2a", 0, 0, 0], ["Si", "4e", 0.3607, 0.8607, 0.0526], ["O", "2c", 0, 0.5, 0.8422], ["O", "4e", 0.3591, 0.8591, 0.7421], ["O", "8f", 0.0801, 0.19, 0.8]], "relaxed_in": "r²SCAN", "starting_structure": "a guess, made by putting other elements into another crystal's structure, and relaxing or resizing it with learned potentials"}, "ground_state": {"method": "r²SCAN", "program": "dft", "energy_above_hull_meV_per_atom": 0, "magnetic_order": "ferromagnetic", "kind_of_order_is_decided_in_this_method": false}, "notes_on_the_results": {"notes": ["At Eu, Si, O1, O2 and O3, a coarser mesh of k-points may change the gradient by up to a quarter, or by 0.04 × 10²¹ V/m² where it is small.", "Where the asymmetry is near 1, Vzz's sign and axis say little.", "The remaining notes are on the crystal's structure and ground state.", "Learned potentials relaxed some other structures of this formula and put them higher, and DFT didn't calculate them, so one may still be lower.", "Going by its formulas, the lowest mixture of competing phases holds more trivalent Eu than the crystal does. r²SCAN binds that ion too weakly, and so puts the crystal too low against that mixture.", "The magnetic order is undecided, since the lowest states are too close to rank with confidence.", "r²SCAN puts europium's filled 4f states too high, which often closes a gap, and then makes its magnetic order unreliable. In that functional the crystal's electrons nearly fill whole bands, so the real one may well be a semiconductor."]}, "run_times": {"this_property": ["r²SCAN single point with electric field gradients, 2 runs (24 atoms, spin-polarised): 86 s (300 k-points) and 3.1 min (576 k-points) on 16 vCPUs (Intel Xeon)."]}}